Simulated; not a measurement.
{"formula": "Cu2RhGe", "space_group": "Fmmm", "property": "Bader charges", "method": {"name": "r²SCAN, with Bader's analysis of the density", "program": "our DFT code", "known_error": "In our tests on over 100 crystals, our DFT code's and VASP's mean charges of an element differed by 0.01 e in the median, and by about 0.3 e at most, in perchlorates, where our DFT code's match a calculation with all the electrons."}, "notes": ["A Bader charge is not an oxidation state: in a salt it's usually smaller, and in an alloy it also counts how the atoms share the space.", "Our own script averages the atoms' charges, and gives any maximum of the density on a bond between two like atoms of a non-metal or metalloid to those atoms.", "Electrons between the atoms, as in an electride, count as an atom's unless the density has a maximum there."], "structure": {"cell": {"a": 7.022, "b": 7.384, "c": 7.901}, "sites": [["Cu", "8f", 0.25, 0.25, 0.25], ["Cu", "8i", 0, 0, 0.2304], ["Rh", "8g", 0.2846, 0, 0], ["Ge", "8h", 0, 0.231, 0]], "relaxed_in": "r²SCAN", "starting_structure": "a calculated one from the Alexandria database"}, "values": {"mean_charges_e": {"Cu": 0.11, "Rh": -0.45, "Ge": 0.23}, "mean_basin_volumes_Å3": {"Cu": 11.2, "Rh": 15.6, "Ge": 13.3}}, "ground_state": {"method": "r²SCAN", "program": "our DFT code", "energy_above_hull_meV_per_atom": 109, "magnetic_order": "none"}, "run_times": {"this_property": ["Our DFT code, r²SCAN single point with Bader charges (8 atoms, 10×10×10 k-mesh): 85 s on 4 vCPUs (Intel Xeon)."]}}